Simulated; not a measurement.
{"film": "RhSi", "face": "MnP-type RhSi(011)", "precursor": "Rh(C2H4)2Cp", "co_reactants": ["SiH2I2"], "abbreviations": {"CpH": "cyclopentadiene, C5H6", "Cp": "cyclopentadienyl, C5H5"}, "about": "A calculated cycle of thermal atomic layer deposition (ALD), in growth on one face of the film itself, so it says nothing of nucleation on another material. Its values are calculated, and use a measurement only where they say so. The precursor and the process may never have been tried, and volatility wasn't calculated. * marks an adsorbed species, (g) a gas and (s) a solid. Formulas show which atoms are joined, and no multiple bonds.", "caveat": "In rev-vdW-DF2's tests of this slab with Cl, CO and an adatom, a finer k-mesh than the energies' moved an energy of adsorption by up to 0.02 eV (1.2%), and more held layers by 0.05 eV (3.8%), where the percentages are of those energies' mean size. The film is taken to be this form of the crystal, though it may grow in another, or be amorphous.", "series": ["Thermal ALD on MnP-type RhSi(011) with SiH2I2, in which the metal's precursor changes", "Thermal ALD on MnP-type RhSi(011) from Rh(C2H4)2Cp, in which the co-reactant changes", "Thermal ALD from Rh(C2H4)2Cp and SiH2I2, in which the film or its face changes"], "conditions": "Rh(C2H4)2Cp at 10 Pa for 2 s, then SiH2I2 at 100 Pa for 10 s, each followed by 5 s in vacuum.", "method": {"slab": "The slab was cut from the crystal at rev-vdW-DF2's lattice (a = 5.570, b = 3.107, c = 6.393 Å), and is 7.0 Å thick, with its lowest 50% of atoms held and Si outermost. In rev-vdW-DF2 it had the lowest surface energy of 38 endings of 9 low-index faces that aren't polar, each in its smallest cell, at chemical potentials midway between those of the film's equilibria with its two neighbouring solids.", "dft": "Plane-wave PAW DFT in our DFT code. Each adsorbed fragment and each step was calculated alone on a slab about 11 to 14 Å wide. Learned potentials proposed poses and paths, and rev-vdW-DF2 gave the structures and the adsorbates' harmonic vibrations. r²SCAN+rVV10, optB88-vdW and RPBE are single points on those. optB88-vdW is close kin to rev-vdW-DF2, so their agreement shows little. RPBE has no dispersion, and can leave a molecule unbound on those structures, which acts as a false barrier to its landing, so its kinetics means little for bulky precursors.", "network": "The steps were listed by rule: the loss of each ligand, the scissions of small fragments, chosen transfers of H and of ligands, and the ways to volatile products. A step outside that list may be faster. A metal complex or silane that any of our cycles doses is taken only in the pose in which it lands, even where a step makes it on the face. Some have a form that is lower by 0.2 to about 2 eV, so such a step can be far too slow. A larger ligand breaks down only by the one or two routes that a rough search with the learned potential PET-MAD found easiest, and takes H in one order. That choice matters: for one Ru precursor, adding other cycles' carbon fragments cut the growth 7 to 600 times, and the precursor's own deposition thousands of times.", "rates": "Harmonic transition-state theory, on the adsorbates' own modes less a saddle's lowest, with those under 50 cm⁻¹ raised to that, and ideal gases with their full entropy. There's no tunnelling, and equivalent paths count once. Diffusion and a molecule's landing in its adsorbed state are assumed to have no barrier. An atom joins or leaves a solid, with no barrier, as a bare adatom. On a flat face a lone one usually lies well above the solid, so the last ligand may leave more easily at a real step or island. A metal atom can also do so with one of the face's O, as at a kink, and in a further run with one halogen. Either can give etching, which may or may not be real. Where DFT's layers of a compound film's own elements, or of Al or Zn, gather into islands, atoms also pass straight between those and the solids, which can speed etching as well as growth, though a step's values are a lone adatom's. Other atoms first have to leave theirs.", "simulation": "Our own mean-field rate equations, with 15 sites a nm² and nothing fitted to measurements, ran from the clean face for up to 100 cycles. Residues can go on building up for thousands, so even a growth that isn't marked as still changing may later fall, or stop. By-products never return, one with a metal, Si or B but no C or H leaves no faster than its vapour pressure in that functional allows (where it isn't also a reactant, and the calculated solids and 100 Pa of O2 can make it up; RPBE's is often many powers of ten above the others', and can give false etching), and the face keeps its structure. In a cycle, residues stay on top and block the face, and a solid that their chemical potentials favour is only noted. The precursor was also run by itself, on the steps that all its cycles on this face share, and once more with its metal's carbides, nitrides, oxides and phosphides free to grow and one atomic layer of the film within reach. Any carbon of its own can also become graphite, with no barrier, in a third such run, and in no other. In those three its own O, and its N except on a nitride, are crowded as its other fragments are. No other solid has a surface of its own, so the model can miss the growth of an oxide that ends a real window. The cycles ended sooner only where they repeated exactly, or were very slow to integrate. Any others are marked as still changing if their deposit varied by over 5% plus 0.005 atoms a nm² in the last 30, unless they swing. A swing's mean can depend on the time steps. The metal and each calculated compound of the film's two elements can grow, with no barrier to nucleation or to mixing, though a bare metal atom reaches a compound only through its pure solid, and one atomic layer of the earlier film can react in each cycle, or in the whole of a reactant's run by itself. Many windows rest on that depth. Si or B that nothing takes up stays adsorbed, so its dose limits itself by assumption. Bare foreign adatoms that are under 1e-20 a site name no solid, unless the face also holds islands of them, or bare carbon chains.", "crowding": "A fragment's binding weakens as in DFT's layers of it, or of one with the same two or more atoms other than H, and steeply beyond the densest, which a small cell can make too sharp for a large ligand. Any other, and NH3, is raised by the layer's spreading pressure times its van der Waals footprint, and if it's volatile by at most its binding. Any attraction in DFT's layers is left out, unless single atoms gather into islands. A gas with a calculated vapour pressure counts as volatile above 1e-4 Pa, a sharp switch that can itself start or stop the growth. Only this cycle's own layers lend their curves, so another cycle on this face may crowd the same fragment differently. A molecule that may lie on top of the layer takes almost no room, so one that evaporates slowly can pile up past a layer. A metal complex's saddle is raised as its reactants are, and any other by the mean of its two sides. There are no hydrogen bonds between unlike species, so NH3 and H2O are hindered too much. In 5678 of our rev-vdW-DF2 calculations of a fragment or a saddle in a layer of another, made after this rule was chosen, the mean rise was 0.52 eV, and 0.80 eV by this rule, whose mean error was 0.50 eV (77% of the rises' mean size). 40% of those layers were of O, CO, Cl or F, and 75% on pure metals. A full layer can jam, since a step's products need their whole size in it, which can give a false lack of growth. Growth can be very sensitive to those sizes: making one residue 7% smaller cut one cycle's a hundredfold, and giving fragments that differ only in H their own sizes, in place of one, moved some onsets by over 200 K, in several functionals alike. The model also assumes that H crowds only H, that bare metal atoms crowd only each other, that a co-reactant's own O, N, halogen, Si, B, Al or Zn species crowd only each other (but for O beside a halide or oxide precursor), and that all the rest crowd each other. In DFT's layers those groups do crowd each other. The assumption stands in for a real layer's defects and for reactions on top of it, so the groups' amounts can add up to more than a real face holds. One further run has a single group. Where a layer was calculated in two cells, and its lone fragment binds more strongly in the wider one than in the narrower, that gain is left out, as is any smaller repulsion."}, "checks_against_measurements": ["This model missed our pass mark against published processes (70% of each outcome right, and temperatures within 50 K, better than guessing their median and 75% in order). So did an earlier version, whose cases guided its changes. It ran at its own doses, on flat faces, and is fitted to no case, but wasn't built blind to any. Growth counted, self-limited or not, at any temperature that the paper tried, unless one foreign solid stayed favoured. The figures are rev-vdW-DF2's. Its new cases are too few for a pass. Of 6 processes that grew the metal, it grew it in 3, but all of those are just old cases with one more dose. In 6 that grew an oxide or a nitride, it grew no metal, but nothing else either. For 7 precursors, its temperatures of decomposition were a mean 219 K from the published ones (42% of the absolute temperature; +162 K with its sign), or 120 K (23%; +40 K) if their carbon can become graphite, against 85 K for guessing their median. Many of the published ones are only upper bounds, and one is disputed. On the old cases, which are no test of the changes, it grew the metal in 19 of the 24 that did (RPBE in 4, and rev-vdW-DF2 in 2 if every adsorbate crowds every other), and wrongly in 3 of the 11 that didn't. It was off by 78 K (16%; +58 K) in 18 lowest reported temperatures of growth, against 47 K for guessing, and by 267 K (50%; +255 K) in 8 of decomposition, or 126 K (24%; +37 K) with graphite, against 86 K. Temperatures outside 50 to 650 °C count as those ends, and without graphite 9 of the 15 precursors didn't decompose below 650 °C. Most of the processes that grew the metal burn the ligands of Ru, Rh or Ir, and none confirms the model's growth from a chloride, or of a silicide or an aluminide.", "Against the tabulated enthalpies of 26 whole reactions of 12 precursors (halides, carbonyls and RuO₄), for each molecule of precursor, the mean absolute error was 1.57 eV (47% of the mean size) in rev-vdW-DF2, 1.59 (47%) in r²SCAN+rVV10, 1.94 (57%) in optB88-vdW and 1.76 (52%) in RPBE. Every one was too far uphill in every method, so the methods' spread doesn't show this error. VASP repeated three of them in all but RPBE, and was a further 0.05 to 0.36 eV uphill (2% to 13% of the error). In rev-vdW-DF2, 93 differences between them of over 0.3 eV (5.1 on average) were 15% off, and 95% had the right sign. So rev-vdW-DF2 missed our pass mark (0.5 eV and 15%). For 3 that burn two precursors' ligands, the mean absolute error was 5.53 eV (8.9% of the mean size) in rev-vdW-DF2, 4.46 (7.1%) in r²SCAN+rVV10, 5.67 (9.1%) in optB88-vdW and 4.88 (7.8%) in RPBE. So rev-vdW-DF2 missed our pass mark (the same).", "Against 15 barriers of small molecules on Ru, Rh, Ir and NiAl, derived from measurements (three are those of functionals that match molecular beams, one of them RPBE), the mean absolute error was 0.41 eV (46% of the mean size) in rev-vdW-DF2, 0.50 (55%) in r²SCAN+rVV10, 0.35 (39%) in optB88-vdW and 0.16 (18%) in RPBE. On average rev-vdW-DF2 put the 7 from the gas 0.56 eV (77%) too low, the 5 splittings on the surface 0.29 eV (31%) too low and the 3 recombinations 0.28 eV (22%) too high. In rev-vdW-DF2, 29 differences between them of over 0.2 eV (0.87 on average) were 58% off, and 86% had the right sign. So rev-vdW-DF2 missed our pass mark (0.2 eV and 25%, with differences under 50% off and 85% right in sign). RPBE met it. Trends between faces are barely tested. No measured case had a halogen, a precursor or a large ligand, or was on Mo or a silicide.", "Against 9 binding energies of H, O and small molecules on Ru, Rh and Ir, derived from measurements, the mean absolute error was 0.33 eV (29% of the mean size) in rev-vdW-DF2, 0.49 (43%) in r²SCAN+rVV10, 0.33 (29%) in optB88-vdW and 0.29 (25%) in RPBE. In rev-vdW-DF2, all of them were too strong. RPBE's error is mostly that of NH₃ and two alkanes, which it binds too weakly or not at all. In rev-vdW-DF2, 7 differences between them of over 0.2 eV (0.61 on average) were 25% off, and 100% had the right sign. So rev-vdW-DF2 missed our pass mark (0.2 eV and 25%, with differences under 50% off and 85% right in sign). Trends between faces are barely tested. No measured case had a halogen, a precursor or a large ligand, or was on Mo or a compound."], "this_network": {"fragments": 69, "steps": {"with a saddle": 87, "with no saddle on their lowest proposed path": 5, "with an estimated top": 2, "dropped, since a fragment of theirs falls apart by itself": 2}, "layers": 14}, "how_steps_are_given": "Each functional's list is the reaction energy and the barrier (electronic, in eV), and log10 of the rate constant per second at 200, 300 and 400 °C. All are for the bare face, and count from reactants that lie apart, so crowding changes them. A rate is the constant times each reactant's coverage, and a landing's is for one site at its dose's pressure. The bonds and the prefactor are rev-vdW-DF2's, and the prefactor goes with the electronic barrier at 300 °C. The lists of fastest steps rank only scissions, chosen transfers and desorption, and not additions or most other reverse steps, which may be faster.", "cycle": {"simulation": "rev-vdW-DF2's at 350 °C", "outcome": "self-limited growth, with solid C favoured", "its last cycle's balance for each Rh atom, to two figures, without traces but with side reactions, which an endless supply of gas can make huge": "Rh(C2H4)2Cp(g) + 3 SiH2I2(g) → 0.33 Rh3Si4(s) + CpH(g) + 1.2 SiI4(g) + 2 C2H4(g) + 0.44 SiI2(g) + 2.4 H2(g) + 0.18 HI(g)", "doubt": "For its gases to leave at 350 °C, the model's crowding has to weaken their binding: SiI4's by at least 1.1 eV. On a real face they may stay, or react in another way.", "route": "One closed route along that cycle's net flows, for one unit of Rh3Si4. Others run beside it, so its net reaction needn't be the balance.", "net": {"reaction": "3 Rh(C2H4)2Cp(g) + 8 SiH2I2(g) → Rh3Si4(s) + 3 CpH(g) + 4 SiI4(g) + 6 C2H4(g) + 13/2 H2(g)", "electronic energy, and free energy at 200, 300 and 400 °C with each gas at 1 bar, in eV": {"rev-vdW-DF2": [-4.69, -9.76, -10.74, -11.72], "r²SCAN+rVV10": [-4.24, -9.31, -10.3, -11.27], "optB88-vdW": [-4.31, -9.38, -10.37, -11.35], "RPBE": [-4.32, -9.39, -10.37, -11.35]}, "agreement": "The functionals agree on the sign at 300 °C, where they differ by up to 0.44 eV, or 4% of its mean size.", "by_other_methods": {"about": "Enthalpy at 298 K, partly from measurement. The gases and the solid's free atoms are in each method, in Gaussians, with rev-vdW-DF2's vibrations. The atoms condense by their elements' measured enthalpies of sublimation (CRC Handbook, 2000), and a compound forms from its elements in rev-vdW-DF2. It has no spin–orbit coupling, whose lowering of a heavy atom would put deposition further downhill. No rate or simulation uses it. Against the tabulated enthalpies of 12 reductions of gaseous halides and oxides by H₂, the mean absolute error was 0.46 eV (20% of the mean size) in ωB97M-V, 0.55 (23%) in ωB97M(2) and 0.35 (15%) in CCSD(T). So ωB97M-V missed our pass mark (0.5 eV and 15%). On the 26 reactions by which the slabs' methods were checked, the mean absolute error was 0.72 eV (21% of the mean size) in ωB97M-V, 0.85 (25%) in ωB97M(2) and 0.32 (9.4%) in CCSD(T). On the 3 that burn ligands, the mean absolute error was 1.68 eV (2.7% of the mean size) in ωB97M-V, 1.68 (2.7%) in ωB97M(2) and 0.32 (2.1%) in CCSD(T) (on the 1 that gave a value). No scored case had Rh or Ir.", "enthalpy_at_25_°C_eV": {"CCSD(T)": -5.29, "ωB97M-V": -6.04, "ωB97M(2)": -4.15}}}, "doses": [{"dose": "Rh(C2H4)2Cp", "sum": "3 Rh(C2H4)2Cp(g) + 3 Si* → 3 RhSi(s) + 3/2 CpH(g) + 3/2 cyclo[CCHCHCHCH]* + 6 C2H4(g)", "steps": [{"step": "Rh(C2H4)2Cp(g) → Rh(C2H4)2(Cp)*", "times": "3", "rev-vdW-DF2": [-0.96, 0.0, 3.7, 3.7, 3.7], "r²SCAN+rVV10": [-1.12, 0.0, 3.7, 3.7, 3.7], "optB88-vdW": [-1.07, 0.0, 3.7, 3.7, 3.7], "RPBE": [0.36, 0.36, -6.0, -5.1, -4.4]}, {"step": "Rh(C2H4)2(Cp)* → Rh(C2H4)(Cp)* + C2H4*", "times": "3", "rev-vdW-DF2": [-1.66, 0.57, 8.7, 9.7, 10.4], "r²SCAN+rVV10": [-1.84, 0.61, 8.3, 9.4, 10.2], "optB88-vdW": [-1.64, 0.45, 10.0, 10.8, 11.3], "RPBE": [-1.43, 0.55, 8.9, 9.9, 10.6], "bonds_at_the_saddle": "Rh–C 2.96 Å", "log10_prefactor": 14.7}, {"step": "Rh(C2H4)(Cp)* → Rh(Cp)* + C2H4*", "times": "3", "rev-vdW-DF2": [-0.68, 0.54, 8.4, 9.4, 10.1], "r²SCAN+rVV10": [-0.73, 0.58, 8.0, 9.1, 9.9], "optB88-vdW": [-0.72, 0.47, 9.3, 10.1, 10.7], "RPBE": [-1.12, 0.38, 10.2, 10.9, 11.4], "bonds_at_the_saddle": "Rh–C 2.85 Å", "log10_prefactor": 14.2}, {"step": "Rh(Cp)* → Rh(cyclo[CCHCHCHCH])* + H*", "times": "3", "rev-vdW-DF2": [0.37, 1.66, -4.0, -1.1, 0.9], "r²SCAN+rVV10": [0.38, 1.82, -5.6, -2.5, -0.3], "optB88-vdW": [0.35, 1.7, -4.4, -1.5, 0.6], "RPBE": [0.83, 2.05, -8.1, -4.5, -2.0], "bonds_at_the_saddle": "C–H 1.75 Å", "log10_prefactor": 13.5}, {"step": "Rh(cyclo[CCHCHCHCH])* → Rh* + cyclo[CCHCHCHCH]*", "times": "3", "rev-vdW-DF2": [1.17, 1.65, -3.7, -0.7, 1.4], "r²SCAN+rVV10": [1.27, 1.78, -5.1, -1.9, 0.4], "optB88-vdW": [1.08, 1.58, -3.0, -0.2, 1.9], "RPBE": [1.17, 1.59, -3.1, -0.2, 1.8], "bonds_at_the_saddle": "Rh–C 2.51 Å", "log10_prefactor": 13.8}, {"step": "cyclo[CCHCHCHCH]* + H* → (Cp)*", "times": "3/2", "rev-vdW-DF2": [-0.29, 0.89, 4.0, 5.6, 6.7], "r²SCAN+rVV10": [-0.2, 1.11, 1.7, 3.7, 5.1], "optB88-vdW": [-0.28, 0.99, 3.0, 4.8, 6.0], "RPBE": [-0.39, 1.0, 2.9, 4.7, 5.9], "bonds_at_the_saddle": "C–H 1.78 Å", "log10_prefactor": 13.5}, {"step": "(Cp)* + H* → CpH*", "times": "3/2", "rev-vdW-DF2": [-0.48, 0.59, 6.4, 7.4, 8.1], "r²SCAN+rVV10": [-0.51, 0.64, 6.0, 7.0, 7.8], "optB88-vdW": [-0.42, 0.74, 4.9, 6.1, 7.0], "RPBE": [-0.36, 0.81, 4.1, 5.5, 6.4], "bonds_at_the_saddle": "C–H 1.64 Å", "log10_prefactor": 12.6}, {"step": "CpH* → CpH(g)", "times": "3/2", "rev-vdW-DF2": [1.77, 1.77, 0.4, 3.5, 5.7], "r²SCAN+rVV10": [2.01, 2.01, -2.1, 1.4, 3.9], "optB88-vdW": [1.75, 1.75, 0.6, 3.7, 5.8], "RPBE": [0.64, 0.64, 12.4, 13.1, 13.1], "log10_prefactor": 19.1}, {"step": "C2H4* → C2H4(g)", "times": "6", "rev-vdW-DF2": [1.03, 1.03, 6.6, 8.4, 9.7], "r²SCAN+rVV10": [1.18, 1.18, 5.0, 7.1, 8.5], "optB88-vdW": [1.08, 1.08, 6.2, 8.1, 9.3], "RPBE": [0.53, 0.53, 12.0, 12.9, 13.1], "log10_prefactor": 17.5}, {"step": "Rh* → Rh(s)", "times": "3", "reaction_energy_eV": {"rev-vdW-DF2": -0.7, "r²SCAN+rVV10": -0.77, "optB88-vdW": -0.65, "RPBE": -0.54}}, {"step": "3/4 Rh(s) + Si* → 1/4 Rh3Si4(s)", "times": "4", "reaction_energy_eV": {"rev-vdW-DF2": -0.84, "r²SCAN+rVV10": -1.01, "optB88-vdW": -0.78, "RPBE": -0.84}}, {"step": "Rh3Si4(s) → 3 RhSi(s) + Si*", "reaction_energy_eV": {"rev-vdW-DF2": -0.31, "r²SCAN+rVV10": -0.2, "optB88-vdW": -0.33, "RPBE": -0.3}}]}, {"dose": "SiH2I2", "sum": "3 RhSi(s) + 3/2 cyclo[CCHCHCHCH]* + 8 SiH2I2(g) → Rh3Si4(s) + 3/2 CpH(g) + 4 SiI4(g) + 13/2 H2(g) + 3 Si*", "steps": [{"step": "SiH2I2(g) → SiH2I2*", "times": "8", "rev-vdW-DF2": [-0.77, 0.0, 4.7, 4.6, 4.6], "r²SCAN+rVV10": [-0.83, 0.0, 4.7, 4.6, 4.6], "optB88-vdW": [-0.83, 0.0, 4.7, 4.6, 4.6], "RPBE": [0.29, 0.29, -2.6, -1.9, -1.4]}, {"step": "SiH2I2* → SiHI2* + H*", "times": "8", "rev-vdW-DF2": [-1.41, 0.04, 12.0, 12.1, 12.1], "r²SCAN+rVV10": [-1.56, 0.05, 11.9, 12.0, 12.1], "optB88-vdW": [-1.31, 0.07, 11.7, 11.9, 11.9], "RPBE": [-1.32, 0.0, 13.0, 12.9, 12.9], "bonds_at_the_saddle": "Si–H 1.56 Å", "log10_prefactor": 12.5}, {"step": "SiHI2* → SiI2* + H*", "times": "4", "rev-vdW-DF2": [-0.2, 0.34, 10.2, 10.8, 11.2], "r²SCAN+rVV10": [-0.15, 0.4, 9.5, 10.2, 10.7], "optB88-vdW": [-0.23, 0.36, 9.9, 10.5, 11.0], "RPBE": [-0.15, 0.34, 10.2, 10.7, 11.2], "bonds_at_the_saddle": "Si–H 2.43 Å", "log10_prefactor": 13.7}, {"step": "SiHI2* → SiHI* + I*", "times": "4", "rev-vdW-DF2": [-0.31, 0.02, 12.4, 12.5, 12.5], "r²SCAN+rVV10": [-0.26, 0.03, 12.3, 12.4, 12.4], "optB88-vdW": [-0.3, 0.01, 12.5, 12.6, 12.6], "RPBE": [-0.16, 0.07, 11.9, 12.1, 12.2], "bonds_at_the_saddle": "Si–I 2.71 Å", "log10_prefactor": 12.7}, {"step": "SiHI* → SiI* + H*", "times": "4", "rev-vdW-DF2": [0.15, 0.3, 10.1, 10.5, 10.9], "r²SCAN+rVV10": [0.16, 0.41, 8.9, 9.5, 10.0], "optB88-vdW": [0.11, 0.3, 10.0, 10.5, 10.8], "RPBE": [-0.13, 0.41, 8.9, 9.5, 10.0], "bonds_at_the_saddle": "Si–H 1.97 Å", "log10_prefactor": 13.1}, {"step": "cyclo[CCHCHCHCH]* + H* → (Cp)*", "times": "3/2", "values": "as above"}, {"step": "(Cp)* + H* → CpH*", "times": "3/2", "values": "as above"}, {"step": "CpH* → CpH(g)", "times": "3/2", "values": "as above"}, {"step": "SiI* → Si* + I*", "times": "4", "rev-vdW-DF2": [-0.35, 0.13, 10.8, 11.1, 11.2], "r²SCAN+rVV10": [-0.31, 0.17, 10.4, 10.7, 11.0], "optB88-vdW": [-0.34, 0.15, 10.7, 10.9, 11.1], "RPBE": [-0.01, 0.21, 10.0, 10.4, 10.7], "bonds_at_the_saddle": "Si–I 2.67 Å", "log10_prefactor": 12.2}, {"step": "SiI2* + 2 I* → SiI4(g)", "times": "4", "note": "No minimum was found for SiI4*, whose pieces stand for it.", "rev-vdW-DF2": [3.36, 3.36, -18.4, -12.3, -8.1], "r²SCAN+rVV10": [3.45, 3.45, -19.3, -13.1, -8.8], "optB88-vdW": [3.3, 3.3, -17.7, -11.8, -7.7], "RPBE": [1.4, 1.4, 2.5, 4.9, 6.6], "log10_prefactor": 17.2}, {"step": "3 RhSi(s) + Si* → Rh3Si4(s)", "reaction_energy_eV": {"rev-vdW-DF2": 0.31, "r²SCAN+rVV10": 0.2, "optB88-vdW": 0.33, "RPBE": 0.3}}, {"step": "2 H* → H2*", "times": "13/2", "note": "Its top is the highest of several saddles.", "rev-vdW-DF2": [0.52, 0.73, 6.4, 7.7, 8.5], "r²SCAN+rVV10": [0.69, 0.84, 5.3, 6.7, 7.7], "optB88-vdW": [0.55, 0.88, 4.9, 6.4, 7.5], "RPBE": [0.46, 0.84, 5.3, 6.7, 7.7], "bonds_at_the_saddle": "H–H 1.30 Å", "log10_prefactor": 14.1}, {"step": "H2* → H2(g)", "times": "13/2", "rev-vdW-DF2": [0.05, 0.05, 11.7, 11.7, 11.6], "r²SCAN+rVV10": [0.05, 0.05, 11.7, 11.7, 11.6], "optB88-vdW": [0.07, 0.07, 11.6, 11.5, 11.5], "RPBE": [-0.01, 0.0, 12.4, 12.3, 12.1], "log10_prefactor": 12.2}]}]}, "competing_reactions": {"fastest_steps_of_each_reactant_and_ligand": {"Rh(C2H4)2(Cp)*": [{"step": "Rh(C2H4)2(Cp)* → Rh(C2H4)2Cp(g)", "rev-vdW-DF2": [0.96, 0.96, 8.6, 10.2, 11.3], "r²SCAN+rVV10": [1.12, 1.12, 6.9, 8.8, 10.1], "optB88-vdW": [1.07, 1.07, 7.4, 9.2, 10.4], "RPBE": [-0.36, 0.0, 13.0, 13.1, 13.1], "log10_prefactor": 18.7}, {"step": "Rh(C2H4)2(Cp)* → Rh(C2H4)(Cp)* + C2H4*", "values": "as above"}, {"step": "Rh(C2H4)2(Cp)* → Rh(cyclo[CCHCHCHCH])(C2H4)2* + H*", "rev-vdW-DF2": [-1.05, 0.64, 7.6, 8.5, 9.1], "r²SCAN+rVV10": [-1.13, 0.63, 7.8, 8.7, 9.3], "optB88-vdW": [-0.95, 0.71, 6.9, 7.9, 8.7], "RPBE": [-0.25, 0.65, 7.5, 8.4, 9.1], "bonds_at_the_saddle": "C–H 1.51 Å", "log10_prefactor": 14.2}], "SiH2I2*": [{"step": "SiH2I2* → SiHI2* + H*", "values": "as above"}, {"step": "SiH2I2* → SiH2I2(g)", "rev-vdW-DF2": [0.77, 0.77, 9.0, 10.3, 11.2], "r²SCAN+rVV10": [0.83, 0.83, 8.4, 9.8, 10.8], "optB88-vdW": [0.83, 0.83, 8.4, 9.8, 10.8], "RPBE": [-0.29, 0.0, 13.0, 13.1, 13.1], "log10_prefactor": 17.1}, {"step": "SiH2I2* → SiH2I* + I*", "rev-vdW-DF2": [-1.65, 0.47, 7.8, 8.7, 9.3], "r²SCAN+rVV10": [-1.75, 0.56, 6.8, 7.9, 8.6], "optB88-vdW": [-1.5, 0.48, 7.6, 8.6, 9.2], "RPBE": [-1.39, 0.63, 6.1, 7.3, 8.1], "bonds_at_the_saddle": "Si–I 2.59 Å", "log10_prefactor": 12.8}], "C2H4*": [{"step": "C2H4* → C2H4(g)", "values": "as above"}, {"step": "C2H4* → CH2CH* + H*", "rev-vdW-DF2": [0.37, 0.89, 4.9, 6.3, 7.3], "r²SCAN+rVV10": [0.35, 0.9, 4.8, 6.2, 7.2], "optB88-vdW": [0.33, 1.02, 3.5, 5.1, 6.3], "RPBE": [0.31, 1.12, 2.4, 4.2, 5.5], "bonds_at_the_saddle": "C–H 1.69 Å", "log10_prefactor": 14.1}, {"step": "C2H4* → 2 CH2*", "rev-vdW-DF2": [0.51, 1.67, -4.1, -1.1, 1.1], "r²SCAN+rVV10": [0.45, 1.79, -5.4, -2.1, 0.2], "optB88-vdW": [0.58, 1.76, -5.1, -1.9, 0.4], "RPBE": [0.75, 1.93, -6.9, -3.4, -0.9], "bonds_at_the_saddle": "C–C 2.08 Å", "log10_prefactor": 13.6}], "(Cp)*": [{"step": "(Cp)* → cyclo[CCHCHCHCH]* + H*", "rev-vdW-DF2": [0.29, 1.19, 1.5, 3.4, 4.8], "r²SCAN+rVV10": [0.2, 1.31, 0.2, 2.4, 3.9], "optB88-vdW": [0.28, 1.27, 0.6, 2.8, 4.3], "RPBE": [0.39, 1.39, -0.6, 1.7, 3.4], "bonds_at_the_saddle": "C–H 1.78 Å", "log10_prefactor": 13.9}, {"step": "(Cp)* → CHCHCHCHCH*", "rev-vdW-DF2": [0.46, 1.84, -6.0, -2.7, -0.4], "r²SCAN+rVV10": [0.33, 1.9, -6.7, -3.3, -0.9], "optB88-vdW": [0.52, 1.81, -5.7, -2.5, -0.2], "RPBE": [0.79, 1.83, -5.9, -2.6, -0.4], "bonds_at_the_saddle": "C–C 2.73 Å", "log10_prefactor": 13.4}]}, "the_precursor_alone": {"about": "One dose and purge of the precursor on the clean face at 400 °C, in rev-vdW-DF2's simulation.", "gases_given_off_less_taken_up_per_nm2": {"C2H4(g)": 7.7, "Rh(C2H4)2Cp(g)": -3.9, "CpH(g)": 1.1, "H2(g)": 0.84, "C2H2(g)": 0.12}, "left_on_each_nm2": {"cyclo[CCHCHCHCH]*": 2.1, "Rh(cyclo[CCHCHCHCH])*": 0.58, "CHCHCH*": 0.11}, "one_of_its_routes": "Rh(C2H4)2Cp(g) → Rh(cyclo[CCHCHCHCH])* + 2 C2H4(g) + 1/2 H2(g)", "steps": [{"step": "Rh(C2H4)2Cp(g) → Rh(C2H4)2(Cp)*", "values": "as above"}, {"step": "Rh(C2H4)2(Cp)* → Rh(C2H4)(Cp)* + C2H4*", "values": "as above"}, {"step": "Rh(C2H4)(Cp)* → Rh(Cp)* + C2H4*", "values": "as above"}, {"step": "Rh(Cp)* → Rh(cyclo[CCHCHCHCH])* + H*", "values": "as above"}, {"step": "C2H4* → C2H4(g)", "times": "2", "values": "as above"}, {"step": "2 H* → H2*", "times": "1/2", "values": "as above"}, {"step": "H2* → H2(g)", "times": "1/2", "values": "as above"}]}, "by_thermodynamics": {"about": "Each reactant's most favourable overall reaction by itself or with the film, whatever its rate, among the calculated solids and this network's gases, by rev-vdW-DF2's free energy at 300 °C.", "Rh(C2H4)2Cp": {"reaction": "3/2 RhSi(s) + Rh(C2H4)2Cp(g) → 1/2 Rh5Si3(s) + 23/4 C(s) + 13/4 CH4(g)", "electronic energy, and free energy at 200, 300 and 400 °C with each gas at 1 bar, in eV": {"rev-vdW-DF2": [-5.26, -6.59, -6.85, -7.08], "r²SCAN+rVV10": [-5.41, -6.74, -7.0, -7.24], "optB88-vdW": [-5.3, -6.63, -6.89, -7.13], "RPBE": [-4.54, -5.87, -6.13, -6.37]}, "agreement": "The functionals agree on the sign at 300 °C, where they differ by up to 0.87 eV, or 13% of its mean size."}, "SiH2I2": {"reaction": "3/2 RhSi(s) + SiH2I2(g) → 1/2 Rh3Si4(s) + 1/2 SiI4(g) + H2(g)", "electronic energy, and free energy at 200, 300 and 400 °C with each gas at 1 bar, in eV": {"rev-vdW-DF2": [-0.13, -0.3, -0.33, -0.36], "r²SCAN+rVV10": [-0.1, -0.28, -0.31, -0.34], "optB88-vdW": [-0.08, -0.25, -0.28, -0.31], "RPBE": [0.03, -0.14, -0.17, -0.2]}, "agreement": "The functionals agree on the sign at 300 °C, where they differ by up to 0.16 eV, or 59% of its mean size."}}, "decomposition_in_the_gas": {"method": "Single points in Gaussian bases in our DFT code, on PBE0-D3(BJ) structures, for the single steps that a search with the learned potential OrbMol-v2 found likeliest. Saddles have transition-state theory's rates, and bonds that break without one a ceiling, from rejoining at every collision. The rates are for 10 Pa of the vapour in 100 Pa of N2, and are forward ones alone, so less is lost where the products rejoin. Surfaces, chains and routes of several steps aren't counted, and can be far faster. Against 5 measured rates of silanes' and aluminium alkyls' eliminations at high pressure, the rates were off by a mean factor of 18.1 in ωB97M-V, 19.8 in PBE0-D3(BJ) and 86.0 in r²SCAN-D4. As free-energy barriers, in ωB97M-V, 8 differences between them of over 0.2 eV (0.68 on average) were 29% off, and 100% had the right sign. So ωB97M-V missed our pass mark (tenfold, with differences under 50% off and 85% right in sign). No transition metal's rate was checked, nor the slowing at low pressure. These rates aren't in the simulation.", "Rh(C2H4)2Cp": {"fastest_at_400_°C": "Rh(C2H4)2Cp → Rh(C2H4)Cp + C2H4", "log10 of a ceiling on the calculated channels' forward rate per second at 200, 300 and 400 °C": {"ωB97M-V": [0.8, 3.8, 5.6], "PBE0-D3(BJ)": [-0.7, 2.6, 4.8], "r²SCAN-D4": [-1.7, 1.7, 4.1], "ωB97M(2)": [-1.8, 1.7, 4.1], "CCSD(T)": [-0.9, 2.4, 4.7]}}, "SiH2I2": {"fastest_at_400_°C": "SiH2I2 → SiHI + HI", "log10 of the calculated channels' forward rate per second at 200, 300 and 400 °C": {"ωB97M-V": [-13.2, -8.7, -5.7], "PBE0-D3(BJ)": [-14.2, -9.5, -6.2], "r²SCAN-D4": [-14.1, -9.3, -6.1], "ωB97M(2)": [-13.8, -9.3, -6.1], "CCSD(T)": [-13.5, -9.0, -5.8]}}}}, "simulated_growth": {"about": "Simulated every 25 °C. Growth is the metal's atoms a nm² in the last cycle, and counts from 0.15. It's unlimited, as in chemical vapour deposition, if it's over 30 or if a dose of the precursor by itself still deposits over a quarter as much after 200 to 1,900 s of it, on the shared steps, which lack any traps or routes that this cycle's add. That deposit may then still be changing, by tenfold or more. What one reactant deposits otherwise is named at about that share, and etching is a net loss of the metal. Such rates assume an endless supply of gas. Self-limited growth needn't be saturated, since the cycle may clear the residues that stop a reactant by itself. A window is where growth is self-limited, the metal's share of the deposit is within 9 at.% of the film's, the precursor doesn't go on depositing with its residues, and no foreign solid is named. One is named only if it's favoured at the end of every dose (in unlimited growth, of the precursor's), among the elements and the incomplete set of compounds, nearly all binary, that were calculated. The face also has to hold over one atom a nm² of each of its foreign elements, even if only in whole ligands, so a solid may be favoured within a window too. Of several, the one that gains most for each of its atoms is named, though another may be more stable. All four functionals put every checked deposition from a halide, a carbonyl or RuO4 too far uphill, by about half of its enthalpy's mean size, so a lack of growth, or etching, may be false even where they agree.", "doubt": "At 425 to 650 °C in rev-vdW-DF2; 600 to 650 °C in r²SCAN+rVV10; 425 to 650 °C in optB88-vdW the deposit's ratio of Si to Rh is over an eighth off 1, so some or all of it is another silicide or the metal, though it counts as RhSi. The precursor's carbon has no sink in the model's main runs, so any that stays shuts the face, and limits the growth by assumption. A lack of deposition by the precursor alone, or a window's upper end, is therefore no sign that it's stable. In the other limit, if its carbon can also become graphite with no barrier, which may be too easy, the precursor alone first goes on depositing at 600 °C in rev-vdW-DF2. Only bare C atoms and chains become graphite, so any other fragments can jam the face, and delay that by over 100 K. ", "rev-vdW-DF2": {"°C": [100, 150, 200, 250, 300, 350, 400], "Rh in a cycle": [0, 0, 0, 0.13, 1.5, 3.0, 3.8], "Si in a cycle": [0, 0, 0, 0.17, 1.9, 4.0, 5.0], "Rh from the precursor alone, with no sink for its carbon": [0, 0, 0, 0.027, 0.0061, 0, 0], "Rh from the precursor alone, if its residues can form solids, and its carbon graphite, with no barrier": [0, 0, 0, 0.027, 0.0061, 0, 0], "C left in broken ligands by its first dose": [1.3, 1.0, 0.86, 0.94, 4.7, 12, 14], "at_250_°C_where_the_cycles_give_no_growth": {"left_on_each_nm2": {"Si*": 13, "Rh(Cp)*": 1.5, "Rh(cyclo[CCHCHCHCH])*": 0.75, "SiI*": 0.2}, "most_limiting_step": "Rh(Cp)* → Rh(cyclo[CCHCHCHCH])* + H*, in the dose and purge of SiH2I2. Its barrier on the bare face is 1.66 eV. Made ten times faster both ways, it raises the growth a few cycles later from 0.13 to 0.31, the most of 20 tried that pile up no residue. Over the last 20 of 200 more cycles the mean growth is 0.31 with that haste, and 0.13 without."}}, "r²SCAN+rVV10": {"°C": [100, 150, 200, 250, 300, 350, 400], "Rh in a cycle": [0, 0, 0, 0, 0.14, 0.74, 1.5], "Si in a cycle": [0, 0, 0, 0.0056, 0.18, 0.99, 2.0], "Rh from the precursor alone, with no sink for its carbon": [0, 0, 0, 0, 0.025, 0.0088, 0], "Rh from the precursor alone, if its residues can form solids, and its carbon graphite, with no barrier": [0, 0, 0, 0, 0.025, 0.0088, 0], "C left in broken ligands by its first dose": [4.0, 3.1, 2.4, 2.1, 2.0, 4.5, 12], "at_300_°C_where_the_cycles_give_no_growth": {"left_on_each_nm2": {"Si*": 14, "Rh(Cp)*": 1.7, "Rh(cyclo[CCHCHCHCH])*": 0.42, "cyclo[CCHCHCHCH]*": 0.41}, "most_limiting_step": "Rh(Cp)* → Rh(cyclo[CCHCHCHCH])* + H*, in the dose and purge of SiH2I2. Its barrier on the bare face is 1.82 eV. Made ten times faster both ways, it raises the growth a few cycles later from 0.14 to 0.34, the most of 19 tried that pile up no residue. Over the last 20 of 200 more cycles the mean growth is 0.33 with that haste, and 0.14 without."}}, "optB88-vdW": {"°C": [100, 150, 200, 250, 300, 350, 400], "Rh in a cycle": [0, 0, 0, 0.087, 1.2, 3.0, 4.9], "Si in a cycle": [0, 0, 0, 0.12, 1.6, 3.9, 6.5], "Rh from the precursor alone, with no sink for its carbon": [0, 0, 0, 0.027, 0.022, 0.008, 0], "Rh from the precursor alone, if its residues can form solids, and its carbon graphite, with no barrier": [0, 0, 0, 0.027, 0.022, 0.008, 0], "C left in broken ligands by its first dose": [0, 0.0075, 0.014, 0.16, 2.4, 11, 17], "at_250_°C_where_the_cycles_give_no_growth": {"left_on_each_nm2": {"Si*": 13, "Rh(Cp)*": 2.3, "SiI*": 0.15, "Rh(cyclo[CCHCHCHCH])*": 0.11}, "most_limiting_step": "Rh(Cp)* → Rh(cyclo[CCHCHCHCH])* + H*, in the dose and purge of SiH2I2. Its barrier on the bare face is 1.70 eV. Made ten times faster both ways, it raises the growth a few cycles later from 0.087 to 0.5, the most of 16 tried that pile up no residue. Over the last 20 of 200 more cycles the mean growth is 0.5 with that haste, and 0.087 without."}}, "RPBE": {"°C": [100, 150, 200, 250, 300, 350, 400], "Rh in a cycle": [0, 0, 0, 0, 0, 0, 0], "Si in a cycle": [0, 0, 0, 0, 0, 0, 0], "Rh from the precursor alone, with no sink for its carbon": [0, 0, 0, 0, 0, 0, 0], "Rh from the precursor alone, if its residues can form solids, and its carbon graphite, with no barrier": [0, 0, 0, 0, 0, 0, 0], "still_changing_in_the_last_cycle": "500 to 525 °C", "C left in broken ligands by its first dose": [0, 0, 0, 0, 0, 0, 0], "at_400_°C_where_the_cycles_give_no_growth": {"left_on_each_nm2": {"Si*": 3.9}, "most_limiting_step": "Rh(C2H4)2(Cp)* → Rh(C2H4)(Cp)* + C2H4*, in the dose and purge of Rh(C2H4)2Cp. Its barrier on the bare face is 0.55 eV. Made ten times faster both ways, it raises the growth a few cycles later from 3.4e-06 to 2.8e-05, the most of 28 tried that pile up no residue. Over the last 20 of 200 more cycles the mean growth is 3.2e-05 with that haste, and 3.4e-06 without."}}, "rev-vdW-DF2, if every adsorbate crowds every other": {"50 to 175 °C": "no growth of RhSi", "200 °C": "no growth of RhSi, with solid C favoured", "225 °C": "no growth of RhSi, with solid SiC favoured", "250 to 650 °C": "no growth of RhSi"}, "rev-vdW-DF2, if a metal atom can join or leave the film with one halogen, as at a kink": {"50 to 100 °C": "no growth of RhSi", "125 °C": "no growth of RhSi, with solid SiC favoured", "150 to 200 °C": "no growth of RhSi, with solid C favoured", "225 to 250 °C": "no growth of RhSi, with solid SiC favoured", "275 to 400 °C": "self-limited growth, with solid C favoured", "425 to 600 °C": "self-limited growth", "625 to 650 °C": "self-limited growth; a dose converts or removes nearly all of the main solid within reach, so the amounts may depend on that assumed depth"}}, "one_simulated_cycle": {"about": "Cycle 100 of rev-vdW-DF2's simulation at 350 °C, on each nm². Only the largest amounts are given.", "doses": [{"dose": "Rh(C2H4)2Cp", "gases_given_off_less_taken_up": {"C2H4(g)": 6.0, "Rh(C2H4)2Cp(g)": -3.0, "CpH(g)": 1.0, "H2(g)": 0.48, "C2H2(g)": 0.0098}, "left_after_its_purge": {"Si*": 12, "cyclo[CCHCHCHCH]*": 2.3, "CHCHCH*": 0.14}, "change_in_solids": {"RhSi(s)": 7.8, "Rh3Si4(s)": -1.6}}, {"dose": "SiH2I2", "gases_given_off_less_taken_up": {"SiH2I2(g)": -9.0, "H2(g)": 6.8, "SiI4(g)": 3.7, "CpH(g)": 2.0, "SiI2(g)": 1.3, "HI(g)": 0.53, "I2(g)": 0.014}, "left_after_its_purge": {"Si*": 13, "cyclo[CCHCHCHCH]*": 0.3, "CHCHCH*": 0.14}, "change_in_solids": {"RhSi(s)": -7.8, "Rh3Si4(s)": 2.6}}]}, "simulated_window_up_to_400_°C": {"rev-vdW-DF2": "none", "r²SCAN+rVV10": "none", "optB88-vdW": "none", "RPBE": "none", "agreement": "No functional has one.", "rev-vdW-DF2, if every adsorbate crowds every other": "none", "rev-vdW-DF2, if a metal atom can join or leave the film with one halogen, as at a kink": "none", "self-limited growth, without the window's other conditions": {"rev-vdW-DF2": "275 to 400 °C", "r²SCAN+rVV10": "325 to 400 °C", "optB88-vdW": "275 to 400 °C", "RPBE": "none"}}}